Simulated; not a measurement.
{"formula": "CsHg2Br", "space_group": "P2_1/m", "property": "effective masses", "method": {"name": "r²SCAN+rVV10 without spin–orbit coupling or phonons, as the bare bands' conductivity masses, averaged over each edge's carriers at 300 K", "program": "The DFT code and BoltzTraP2 26.3.1", "known_error": "In our tests against HSE06 with spin–orbit coupling, r²SCAN's mean masses were 8% off for the electrons of 12 semiconductors and 13% off for the holes of nine, which were mostly too light."}, "notes": ["A carrier's mass is the harmonic mean over directions.", "The distance to the next band is the least at one k-point, among the states within 0.1 eV of the edge.", "Spin–orbit coupling on its heavy atoms can change the masses markedly.", "Coordinates of k are in the reciprocal axes of the conventional cell.", "The remaining notes are on the crystal's structure and ground state.", "The gap in r²SCAN+rVV10 is typically 20 to 30% too narrow, by our tests.", "With spin–orbit coupling a gap in r²SCAN+rVV10 is usually too narrow, so it needn't be nearer the real one than the gap without."], "structure": {"cell": {"a": 6.976, "b": 5.111, "c": 8.428, "beta": 97.67}, "sites": [["Cs", "2e", 0.2308, 0.25, 0.3558], ["Hg", "2e", 0.1195, 0.25, 0.9013], ["Hg", "2e", 0.6161, 0.25, 0.9526], ["Br", "2e", 0.731, 0.25, 0.3581]], "relaxed_in": "r²SCAN+rVV10", "starting_structure": "a calculated one from the Alexandria database"}, "values": {"electron_mass_mₑ": 0.36, "electron_masses_by_direction_mₑ": {"at 2° from a": 0.21, "along b": 0.31, "at 2° from the normal to the ab plane": 2.8}, "electron_density_of_states_mass_mₑ": 0.91, "effective_density_of_conduction_states_at_300_K_per_cm3": 2.2e+19, "conduction_bottom_at": "near k = (0, 0.44, 0.5)", "distance_to_the_next_conduction_band_eV": 0.0, "hole_mass_mₑ": 0.87, "hole_masses_by_direction_mₑ": {"along b": 0.48, "at 10° from a": 0.79, "at 10° from the normal to the ab plane": 8.1}, "hole_density_of_states_mass_mₑ": 1.9, "effective_density_of_valence_states_at_300_K_per_cm3": 6.5e+19, "valence_top_at": "near k = (0.4, 0, −0.15)", "distance_to_the_next_valence_band_eV": 0.3}, "ground_state": {"method": "r²SCAN+rVV10", "program": "dft", "energy_above_hull_meV_per_atom": 153, "magnetic_order": "none"}, "run_times": {"this_property": ["r²SCAN+rVV10 single point with band energies, 6 runs (8 atoms, 36 k-points): from 6 s (bands at 55 k-points) to 51 s (bands at 320 k-points) on 16 vCPUs, summing to 98 s.", "r²SCAN+rVV10 single point with band energies (8 atoms, 36 k-points, bands at 2 k-points): 9 s on 4 vCPUs (Intel Xeon).", "BoltzTraP2, band interpolation and Boltzmann transport (8 atoms, 4 bands, 800 irreducible k-points): 20 s on 4 vCPUs (AMD EPYC).", "Together these used 28 vCPU-minutes."]}}